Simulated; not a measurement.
{"formula": "Mo", "space_group": "Im-3m", "property": "magnetic order and moments", "units": {"net spin moment": "μB per formula unit"}, "notes": ["The measured volume is a single paper's, mostly at room temperature, and other papers' can differ from it by 1 or 2%.", "A ground state's magnetic order is among collinear orders.", "A ground state's net spin moment is of the spins alone.", "A hybrid's magnetic order is among a few collinear orders from r²SCAN's search.", "The starting structure is a measured one from the Crystallography Open Database, with 1 atom in the primitive cell.", "A method without structure_from relaxed the crystal itself. Its time sums all of its runs on this crystal, with any search of magnetic orders. A method with structure_from starts from that ground state, whose runs its time leaves out, and so does one with relaxed_again_from, which then relaxes the crystal by its own method. Runs on elements and free atoms, which many crystals share, are mostly left out too. Machines differ, so like runs' times can differ severalfold. K-points are counted before symmetry."], "calculated": {"the local density approximation": [{"method": "LDA", "program": "our DFT code", "values": {"magnetic order": "none", "net spin moment": 0.0}, "volume_above_measured_percent": -3.3, "vCPU_hours": 0.016, "longest_run": "Our DFT code, LDA relaxation (1 atom, 19×19×19 k-mesh, 4 steps): 5 s on 4 vCPUs (Intel Xeon)"}], "GGAs": [{"method": "AM05", "program": "VASP 6.6.1", "values": {"magnetic order": "none", "net spin moment": 0.0}, "volume_above_measured_percent": -1.9}, {"method": "BLYP", "program": "our DFT code", "values": {"magnetic order": "none", "net spin moment": 0.0}, "volume_above_measured_percent": 5.4, "vCPU_hours": 0.013, "longest_run": "Our DFT code, BLYP relaxation (1 atom, 24×24×24 k-mesh, 4 steps): 4 s on 4 vCPUs (AMD EPYC)"}, {"method": "PBE", "program": "our DFT code", "values": {"magnetic order": "none", "net spin moment": 0.0}, "volume_above_measured_percent": 1.4, "vCPU_hours": 0.012, "longest_run": "Our DFT code, PBE single point (1 atom, 15×15×15 k-mesh, spin-polarised, light settings): 3 s on 4 vCPUs (Intel Xeon)"}, {"method": "PBEsol", "program": "our DFT code", "values": {"magnetic order": "none", "net spin moment": 0.0}, "volume_above_measured_percent": -1.6, "vCPU_hours": 0.013, "longest_run": "Our DFT code, PBEsol relaxation (1 atom, 24×24×24 k-mesh, 4 steps): 3 s on 4 vCPUs (AMD EPYC)"}, {"method": "revPBE", "program": "our DFT code", "values": {"magnetic order": "none", "net spin moment": 0.0}, "volume_above_measured_percent": 2.4, "vCPU_hours": 0.011, "longest_run": "Our DFT code, revPBE relaxation (1 atom, 18×18×18 k-mesh, 5 steps): 3 s on 4 vCPUs (AMD EPYC)"}, {"method": "RPBE", "program": "our DFT code", "values": {"magnetic order": "none", "net spin moment": 0.0}, "volume_above_measured_percent": 2.8, "vCPU_hours": 0.019, "longest_run": "Our DFT code, RPBE relaxation (1 atom, 24×24×24 k-mesh, 4 steps): 10 s on 4 vCPUs (Intel Xeon)"}], "GGAs with dispersion forces": [{"method": "BEEF-vdW", "program": "VASP 6.6.1", "values": {"magnetic order": "none", "net spin moment": 0.0}, "volume_above_measured_percent": 1.9}, {"method": "optB86b-vdW", "program": "VASP 6.6.1", "values": {"magnetic order": "none", "net spin moment": 0.0}, "volume_above_measured_percent": 0.0}, {"method": "optB88-vdW", "program": "VASP 6.6.1", "values": {"magnetic order": "none", "net spin moment": 0.0}, "volume_above_measured_percent": 1.5}, {"method": "PBE+D3", "program": "our DFT code", "values": {"magnetic order": "none", "net spin moment": 0.0}, "volume_above_measured_percent": -1.5, "vCPU_hours": 0.018, "longest_run": "Our DFT code, PBE+D3 relaxation (1 atom, 18×18×18 k-mesh, 5 steps): 6 s on 4 vCPUs (Intel Xeon)"}, {"method": "rev-vdW-DF2", "program": "VASP 6.6.1", "values": {"magnetic order": "none", "net spin moment": 0.0}, "volume_above_measured_percent": 0.2}, {"method": "revPBE+D3", "program": "our DFT code", "values": {"magnetic order": "none", "net spin moment": 0.0}, "volume_above_measured_percent": -3.1, "vCPU_hours": 0.018, "longest_run": "Our DFT code, revPBE+D3 relaxation (1 atom, 18×18×18 k-mesh, 6 steps): 8 s on 4 vCPUs (Intel Xeon)"}, {"method": "rVV10", "program": "VASP 6.6.1", "values": {"magnetic order": "none", "net spin moment": 0.0}, "volume_above_measured_percent": 3.9}, {"method": "vdW-DF-cx", "program": "VASP 6.6.1", "values": {"magnetic order": "none", "net spin moment": 0.0}, "volume_above_measured_percent": -1.0}, {"method": "vdW-DF2", "program": "VASP 6.6.1", "values": {"magnetic order": "none", "net spin moment": 0.0}, "volume_above_measured_percent": 7.9}, {"method": "vdW-DF3-opt2", "program": "VASP 6.6.1", "values": {"magnetic order": "none", "net spin moment": 0.0}, "volume_above_measured_percent": -0.1}], "meta-GGAs": [{"method": "LAK", "program": "VASP 6.6.1", "values": {"magnetic order": "none", "net spin moment": 0.0}, "volume_above_measured_percent": 4.5}, {"method": "MS2", "program": "VASP 6.6.1", "values": {"magnetic order": "none", "net spin moment": 0.0}, "volume_above_measured_percent": -0.5}, {"method": "OFR2", "program": "VASP 6.6.1", "values": {"magnetic order": "none", "net spin moment": 0.0}, "volume_above_measured_percent": -0.8}, {"method": "revTPSS", "program": "VASP 6.6.1", "values": {"magnetic order": "none", "net spin moment": 0.0}, "volume_above_measured_percent": -0.8}, {"method": "r²SCAN", "program": "our DFT code", "values": {"magnetic order": "none", "net spin moment": 0.0}, "volume_above_measured_percent": 0.5, "vCPU_hours": 0.032, "longest_run": "Our DFT code, r²SCAN relaxation (1 atom, 24×24×24 k-mesh, 4 steps): 11 s on 4 vCPUs (Intel Xeon)"}, {"method": "r²SCAN", "program": "VASP 6.6.1", "values": {"magnetic order": "none", "net spin moment": 0.0}, "volume_above_measured_percent": 0.5}, {"method": "r²SCAN+D3", "program": "our DFT code", "values": {"magnetic order": "none", "net spin moment": 0.0}, "volume_above_measured_percent": -0.8, "vCPU_hours": 0.029, "longest_run": "Our DFT code, r²SCAN+D3 relaxation (1 atom, 24×24×24 k-mesh, 4 steps): 14 s on 4 vCPUs (Intel Xeon)"}, {"method": "r²SCAN+D4", "program": "our DFT code", "values": {"magnetic order": "none", "net spin moment": 0.0}, "volume_above_measured_percent": -0.2, "vCPU_hours": 0.026, "longest_run": "Our DFT code, r²SCAN+D4 relaxation (1 atom, 24×24×24 k-mesh, 4 steps): 13 s on 4 vCPUs (Intel Xeon)"}, {"method": "r²SCAN+rVV10", "program": "our DFT code", "values": {"magnetic order": "none", "net spin moment": 0.0}, "volume_above_measured_percent": -0.2, "vCPU_hours": 0.033, "longest_run": "Our DFT code, r²SCAN+rVV10 relaxation (1 atom, 24×24×24 k-mesh, 4 steps): 15 s on 4 vCPUs (Intel Xeon)"}, {"method": "SCAN", "program": "VASP 6.6.1", "values": {"magnetic order": "none", "net spin moment": 0.0}, "volume_above_measured_percent": -0.2}], "hybrid functionals": [{"method": "B3LYP", "program": "our DFT code", "values": {"magnetic order": "none", "net spin moment": 0.0}, "volume_above_measured_percent": 2.7, "vCPU_hours": 0.92, "longest_run": "Our DFT code, B3LYP relaxation (1 atom, 14×14×14 k-mesh, 5 steps): 82 s on 16 vCPUs (AMD EPYC)"}, {"method": "HSE06", "program": "our DFT code", "values": {"magnetic order": "none", "net spin moment": 0.0}, "volume_above_measured_percent": -0.9, "vCPU_hours": 0.74, "longest_run": "Our DFT code, HSE06 relaxation (1 atom, 14×14×14 k-mesh, 5 steps): 73 s on 16 vCPUs (Intel Xeon)"}, {"method": "HSE06+D3", "program": "our DFT code", "values": {"magnetic order": "none", "net spin moment": 0.0}, "volume_above_measured_percent": -4.4, "vCPU_hours": 0.64, "longest_run": "Our DFT code, HSE06+D3 relaxation (1 atom, 14×14×14 k-mesh, 6 steps): 61 s on 16 vCPUs (AMD EPYC)"}, {"method": "HSEsol", "program": "our DFT code", "values": {"magnetic order": "none", "net spin moment": 0.0}, "volume_above_measured_percent": -2.6, "vCPU_hours": 0.83, "longest_run": "Our DFT code, HSEsol relaxation (1 atom, 14×14×14 k-mesh, 5 steps): 63 s on 16 vCPUs (AMD EPYC)"}, {"method": "PBE0", "program": "our DFT code", "values": {"magnetic order": "none", "net spin moment": 0.0}, "volume_above_measured_percent": -0.8, "vCPU_hours": 20, "longest_run": "Our DFT code, PBE0 single point (1 atom, 17×17×17 k-mesh, spin-polarised): 22 min on 16 vCPUs (Intel Xeon)", "notes_on_the_results": {"notes": ["Our DFT code warns that on 4,913 points the run without spin is probably on a saddle, so the state without moments may lie lower there than is given."]}}, {"method": "r²SCAN0", "program": "our DFT code", "values": {"magnetic order": "none", "net spin moment": 0.0}, "volume_above_measured_percent": -1.1, "vCPU_hours": 5.1, "longest_run": "Our DFT code, r²SCAN0 relaxation (1 atom, 14×14×14 k-mesh, spin-polarised, 5 steps): 5.8 min on 16 vCPUs (AMD EPYC)"}, {"method": "r²SCANh", "program": "our DFT code", "values": {"magnetic order": "none", "net spin moment": 0.0}, "volume_above_measured_percent": -0.1, "vCPU_hours": 1.8, "longest_run": "Our DFT code, r²SCANh relaxation (1 atom, 14×14×14 k-mesh, spin-polarised, 4 steps): 2.6 min on 16 vCPUs (AMD EPYC)"}]}, "without_a_value": [{"methods": ["PBE+U in our DFT code"], "why": "Our set-up doesn't run it: PBE+U's Hubbard U and elements' energies were fitted to oxides, and don't hold in an alloy."}]}